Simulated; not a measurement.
{"formula": "AgZn2AlTe4", "space_group": "I-42m", "property": "point defect", "of": {"defect": "Zn vacancy"}, "method": {"name": "r²SCAN+rVV10 supercell at one k-point, searched from several starting structures in PBEsol, corrected for its size, and set against HSE06's band edges", "program": "VASP 6.6.1, with our DFT code for the band edges and the permittivity, and pydefect 0.10.1 for the correction", "known_error": "This sort of defect wasn't checked systematically, but donors' levels deeper than 0.1 eV were 0.4 eV from measured ones on average, and anion vacancies' 0.6 eV; formation energies were 0.5 eV off for Schottky and Frenkel pairs, nearly all in halides, and a like calculation of neutral oxygen vacancies was 0.8 eV off."}, "notes": ["Charges from +4 to −2 were calculated, in a supercell of 48 atoms whose images lie 11.5 Å apart. There, at one mean-value k-point, away from Γ, VASP relaxed 26 defect structures with PBEsol, and then, with r²SCAN+rVV10, the best at each charge that the defect held. A relaxation stops, often at its first step in the second functional, once it is predicted to gain under 4 meV more in the first or 8 meV in the second, and that gain is counted. One that runs out of steps may have up to 50 meV left. The size correction (after Kumagai and Oba) uses a static permittivity of 10.0 to 10.1 by axis.", "The remaining notes are on the crystal's structure and ground state.", "r²SCAN+rVV10 puts Cu's and Ag's filled d levels too high, so such a compound's gap is typically 0.6 to 1.1 eV too narrow, and can close.", "With spin–orbit coupling a gap in r²SCAN+rVV10 is usually too narrow, so it needn't be nearer the real one than the gap without."], "caution": "Some of these results are doubtful; see the notes after them.", "values": {"host_band_gap_eV": 2.08, "stable_charges": [0, -1, -2], "transition_levels": [{"charges": "0/-1", "above_valence_band_eV": 0.11, "below_conduction_band_eV": 1.97, "kind": "probably a shallow acceptor"}, {"charges": "-1/-2", "above_valence_band_eV": 0.43, "below_conduction_band_eV": 1.65}], "formation_energy_with_fermi_level_at_valence_band_top_eV": {"+2": 2.51, "0": 1.77, "-1": 1.88, "-2": 2.31}, "formation_energy_with_fermi_level_in_mid_gap_eV": 0.23, "growth_for_these_energies": {"favours_the_defect": "most", "chemical_potentials_from_elements_at_0_K_eV": {"Zn": -1.07}, "in_equilibrium_with": ["the phases into which the crystal would decompose, in its place", "elemental Te", "solid ZnTe from the Materials Project"]}, "opposite_growth": {"chemical_potentials_from_elements_at_0_K_eV": {"Zn": -0.68}, "in_equilibrium_with": ["the phases into which the crystal would decompose, in its place", "elemental Ag", "solid AgAlTe₂ from the Materials Project", "solid ZnAl₂Te₄ from the Materials Project"], "adds_to_formation_energy_eV": 0.39}, "unpaired_electrons": {"0": null, "-1": 1, "-2": 0}}, "structure": {"cell": {"a": 6.202, "c": 12.129}, "sites": [["Ag", "2a", 0, 0, 0], ["Zn", "4d", 0, 0.5, 0.25], ["Al", "2b", 0, 0, 0.5], ["Te", "8i", 0.2406, 0.2406, 0.3719]], "relaxed_in": "r²SCAN+rVV10", "starting_structure": "a calculated one, made by putting other elements into a structure from the Materials Project or the Crystallography Open Database and relaxing it with the learned potential PET-OMat"}, "ground_state": {"method": "r²SCAN+rVV10", "program": "our DFT code", "energy_above_hull_meV_per_atom": 5, "magnetic_order": "none"}, "notes_on_the_results": {"notes": ["Aligned by the mean electrostatic potential, HSE06's valence-band top lies 0.29 eV below r²SCAN+rVV10's, and its conduction-band bottom 0.18 eV above r²SCAN+rVV10's, whose gap is 1.61 eV with the supercell's settings. These values leave out spin–orbit coupling, which narrows the ground state's gap by 0.22 eV. Unless it is said below, a deep level stays put while those edges move, so its depth changes by that edge's shift.", "No positive state was found to be stable in the gap (though the crossing (+2/0) lies only 0.37 eV inside the valence band). At a charge of 0 and −1 the hole has a wide orbital made of the band's own states, so that hole's energy is counted from the valence-band top, and moves with it from r²SCAN to HSE06.", "At a charge of −2, its 4 nearest Te (at first 2.65 Å away) move about 0.2 Å inwards. At a charge of −1, with one unpaired electron and 43% of the atoms' spin on five Te, its 4 nearest Te (at first 2.65 Å away) move about 0.2 Å inwards. At a charge of 0, its 4 nearest Te (at first 2.65 Å away) move about 0.2 Å inwards.", "At a charge of +2 it or the atoms near it can rearrange, but the best such structure that was found misses being stable by 0.74 eV where it comes nearest: one Te atom nearby moves 3.2 Å, into the empty site, and then has 3 Te at 2.86 to 3.01 Å.", "These energies put the crystal 5 meV per atom above its competing phases of other formulas, which is within the functional's error, so it is taken as level with them, which narrows the chemical potentials' range or fixes them.", "The following capture's numbers are only for information, and aren't settled, since a carrier has a wide orbital, which so small a cell confines. At a charge of −1 the defect can capture an electron from the conduction-band bottom, which frees 1.65 eV. The atoms then move, by 1.5 amu^½ Å in mass-weighted distance, and give 0.09 eV to phonons, so the emission peaks at 1.56 eV. Of that relaxation, 0.05 eV is the correction for the cell's size, mostly for the ions' polarisation beyond it. The motion and its forces are only those within the cell. They relax too little within the cell for the phonons' energy to be told from noise, but by a classical estimate the band is 0.16 eV wide at half its height at 300 K. As it came, that energy is 22 meV, for a Huang–Rhys factor of 4.0, which is only for information. The two states' parabolas cross 6.9 eV up, which is the classical barrier to capture without light. Any error in HSE06's gap passes into these energies.", "At a charge of +1 and 0 at least one starting structure didn't settle, or rearranged the whole cell, and is left out. At a charge of 0 or above, the vacancy's holes can bond the anions around it in many ways. So further starting structures brought those anions together, or moved one towards the empty site. The most promising new structures, if any, were also relaxed in r²SCAN+rVV10, and count where it finds them clearly lower. A still lower one isn't ruled out. The spin isn't settled, since with two unpaired electrons the charge of 0 lies only about 0.05 eV higher than with none.", "With the Fermi level at the valence-band top, the formation energy is 3.37 eV at a charge of +4 and 2.75 eV at +3. By these runs those charges are never stable, and in a larger cell the defect may not keep them.", "With the Fermi level less than 0.92 eV below the conduction-band bottom its energy is below zero, so it would form until it had pushed the Fermi level back.", "The level (0/−1) is probably shallow, since nearly all of its depth is the correction for the cell's size. Each charge's spin was chosen at a k-point that splits degenerate levels, and in PBEsol unless another came close there, so a higher one may be the true one. Only the nearest neighbours are listed, so longer bonds may be left out."]}, "run_times": {"this_property": ["Our DFT code, r²SCAN single point, 2 runs (8 atoms): 8 s (36 k-points) and 14 s (200 k-points) on 4 vCPUs (Intel Xeon 6975P-C).", "Our DFT code, r²SCAN single point with band energies, 3 runs (8 atoms): from 8 s (36 k-points, bands at 13 k-points) to 22 s (36 k-points, bands at 49 k-points) on 4 vCPUs, summing to 38 s.", "Our DFT code, HSE06 single point with band energies (8 atoms, 75 k-points, bands at 2 k-points): 61 s on 16 vCPUs (Intel Xeon).", "Our DFT code, r²SCAN DFPT Γ-point phonons, permittivity and Born charges with their ground state (8 atoms, 75 k-points, 7×7×7 k-mesh for the density and further k-points of its own for the field's response): 3.4 min on 4 vCPUs (Intel Xeon 6975P-C).", "pydefect, finite-size charge corrections, 26 runs: 2 to 4 s each on 4 vCPUs, summing to 62 s.", "Its runs, timed or not, include those on the perfect crystal, and any on an element, but not those behind its hull of competing phases."]}}